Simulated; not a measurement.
{"formula": "Ca5Al6O14", "space_group": "Cmc2_1", "property": "band gap under pressure", "method": {"name": "r²SCAN, from cells of slightly less and more volume with the shape and atoms relaxed, at 0 K", "program": "dft", "known_error": "In our tests of r²SCAN on nine mostly stiff crystals without moments, the gap's dE/d ln V was on average 1.0 eV from the measured one and its dE/dP 7 meV per GPa, though a soft crystal's error per GPa can be many times that."}, "notes": ["The remaining notes are on the crystal's structure and ground state.", "The gap in r²SCAN is typically 20 to 30% too narrow, by our tests."], "values": {"gap_slope_with_pressure_meV_per_GPa": 37.8, "gap_slope_with_log_volume_eV": -4.24, "least_direct_gap_slope_with_log_volume_eV": -4.1, "hydrostatic_bulk_modulus_GPa": 112}, "structure": {"cell": {"a": 11.264, "b": 10.977, "c": 10.283}, "sites": [["Ca", "4a", 0, 0.0245, 0], ["Ca", "8b", 0.1416, 0.3182, 0.0423], ["Ca", "8b", 0.1586, 0.3936, 0.4917], ["Al", "4a", 0, 0.201, 0.3019], ["Al", "4a", 0, 0.4988, 0.7785], ["Al", "8b", 0.1435, 0.1459, 0.7325], ["Al", "8b", 0.2442, 0.0985, 0.2657], ["O", "4a", 0, 0.1272, 0.6737], ["O", "4a", 0, 0.1987, 0.1329], ["O", "4a", 0, 0.3544, 0.3528], ["O", "4a", 0, 0.4929, 0.1093], ["O", "8b", 0.1271, 0.4358, 0.8562], ["O", "8b", 0.1263, 0.1317, 0.3703], ["O", "8b", 0.1593, 0.1488, 0.9015], ["O", "8b", 0.2152, 0.2767, 0.6656], ["O", "8b", 0.2261, 0.0249, 0.6566]], "relaxed_in": "r²SCAN", "starting_structure": "a measured one from the Crystallography Open Database"}, "ground_state": {"method": "r²SCAN", "program": "dft", "energy_above_hull_meV_per_atom": 0, "band_gap_eV": 4.99, "magnetic_order": "none"}, "notes_on_the_results": {"notes": ["With 2% less and more volume (steps of 0.02 in ln V), and the shape and atoms relaxed, the pressure changes by +2.33 and −2.16 GPa, which is a bulk modulus of 112 GPa. Each 1% of volume changes a by 0.32%, b by 0.32% and c by 0.36%.", "The r²SCAN gap changes by +82 meV when squeezed and by −88 meV when stretched, so dE/d ln V is −4.24 eV and dE/dP is 37.8 meV per GPa.", "The least direct gap changes by +81 meV when squeezed and by −83 meV when stretched, so its dE/d ln V is −4.10 eV and its dE/dP is 36.5 meV per GPa."]}, "run_times": {"this_property": ["r²SCAN relaxation in a fixed cell, 6 runs (50 atoms, 72 k-points): from 40 s (2 steps) to 5.5 min (6 steps) on 16 vCPUs, summing to 20 min.", "r²SCAN single point with band energies, 3 runs (50 atoms, 16 k-points, bands at 12 k-points): 34 to 53 s each on 16 vCPUs (Intel Xeon), summing to 2.3 min.", "Together these used 5.9 vCPU-hours."]}}